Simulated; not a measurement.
{"formula": "Ca4MnN4", "space_group": "Pnma", "property": "refractive index and optical absorption", "method": {"name": "r²SCAN by independent particles, moved to HSE06's gap, without excitons, local fields, phonons or spin–orbit coupling", "program": "dft", "known_error": "We have no test on magnets, and in our tests on 54 other crystals with direct gaps over 1.2 eV, it missed the refractive index measured below the gap by 3% on average."}, "notes": ["The onsets share the error of HSE06's gap. In our tests on 44 magnetic insulators of 3d metals, HSE06 missed the measured gap, mostly an edge of absorption, by 0.7 eV on average, and was usually too wide.", "The remaining notes are on the crystal's structure and ground state.", "r²SCAN can choose the wrong magnetic order, or give one to a crystal that really has none."], "caution": "Some of these results are doubtful; see the notes after them.", "structure": {"cell": {"a": 11.037, "b": 4.892, "c": 10.844}, "sites": [["Ca", "4c", 0.0599, 0.25, 0.1122], ["Ca", "4c", 0.2309, 0.25, 0.4748], ["Ca", "4c", 0.3696, 0.25, 0.1573], ["Ca", "4c", 0.4029, 0.25, 0.8162], ["Mn", "4c", 0.1309, 0.25, 0.8504], ["N", "4c", 0.0751, 0.25, 0.3309], ["N", "4c", 0.1762, 0.25, 0.7029], ["N", "4c", 0.2369, 0.25, 0.9746], ["N", "4c", 0.4865, 0.25, 0.6053]], "relaxed_in": "r²SCAN", "starting_structure": "a calculated one from the Materials Project"}, "values": {"refractive_index_at_long_wavelengths": 2.36, "electronic_permittivity": 5.59, "refractive_index_at_589_nm": 2.88, "refractive_index_at_589_nm_by_polarisation": {"along a": 2.87, "along b": 2.48, "along c": 3.26}, "birefringence_at_long_wavelengths": 0.193, "birefringence_at_589_nm": 0.779, "abbe_number": null, "onset_of_direct_absorption_at_1_per_μm_eV": 2.02, "onset_above_band_gap_eV": 0.01, "onset_of_direct_absorption_at_10_per_μm_eV": 2.13, "direct_absorption_at_589_nm_per_μm": 5.9, "efficiency_of_an_ideal_solar_cell_0.5_μm_thick_by_direct_absorption_percent": 19.8}, "ground_state": {"method": "r²SCAN", "program": "dft", "energy_above_hull_meV_per_atom": 66, "magnetic_order": "antiferromagnetic"}, "notes_on_the_results": {"notes": ["Every transition is moved up by 1.32 eV, which makes the least direct gap 2.01 eV, as in HSE06. That is also its band gap.", "The transition across r²SCAN's least direct gap is weak: its Kane energy 2|p|²/m is 0.03 eV, as a mean over polarisations (0.09 along a, 0.01 along b and 0.00 along c). That is summed over the 2 transitions within about 0.03 eV of the lowest. The first transition at that point whose mean Kane energy is 1 eV or more lies 1.86 eV higher.", "Some polarisation reaches 1 per μm at 2.01 eV, and at 2.15 eV all of them do, a spread of 0.14 eV. By axis, it is first reached at 2.01 eV along a, 2.13 eV along b and 2.08 eV along c.", "Up to 9 eV, the mean ε₂, smoothed by 0.1 eV, has peaks of 1.7 at 2.2 eV and 8.0 at 6.0 eV.", "Light of 589 nm lies above the direct gap, so the index there is the real part of a complex one, which we haven't tested and which can change fast with the wavelength. The mean index doesn't rise from 656 nm to 486, where it is 2.60 and 2.59, so it has no Abbe number.", "Sunlight (AM1.5G) offers 14.4 mA/cm² above the band gap of 2.01 eV, of which a film 500 nm thick on a mirror, with no reflection at its front, absorbs 12.6. With only the radiative loss of a perfect absorber with that gap, a film's efficiency would be 19.8%. That is as uncertain as the absorption near the edge.", "The shift exceeds the gap that it corrects, so the strength of the absorption near the edge is uncertain. Where that absorption is strong, the index is uncertain too, even at long wavelengths. In a magnet one shift for all transitions is crude, and those within an ion's own shell, which colour many such crystals, are missing.", "The order of its spins splits polarisations that the given structure makes alike, so the spread of the onsets is unsure, and the birefringence may owe something to that order.", "The remaining notes are on the crystal's structure and ground state.", "Without a U, the gap in r²SCAN of a compound with moments on an open d shell can be several times too narrow."]}, "run_times": {"this_property": ["HSE06 single point with band energies (72 atoms, 4 k-points, bands at 1 k-point, spin-polarised): 54 s on 32 vCPUs (AMD EPYC).", "r²SCAN single point with independent-particle optics (72 atoms, 36 k-points, 737 bands, k·p interpolation between the k-points, spin-polarised): 7.9 min on 16 vCPUs (AMD EPYC).", "r²SCAN single point with independent-particle optics (72 atoms, 36 k-points, 1 k-point for the optics, 294 empty bands, spin-polarised): 4.1 min on 16 vCPUs (AMD EPYC).", "Together these used 3.7 vCPU-hours."]}}